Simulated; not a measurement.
{"material": "amorphous SiO₂/largely crystalline HfO₂ with an oxide layer of 75% Al and 25% Sr", "family": "dipole layers between amorphous silica and largely crystalline hafnia", "design": {"dopant": "Al", "codopant": "Sr", "share": 25}, "added_cations_1e14_per_cm2": {"Al": 5.44, "Sr": 1.81}, "method": "Learned potentials made this structure. NEP89 quenched the two films, and PET-MAD relaxed them, and then, with every mass set to 25 u, melted the middle of the stack at 5000 K, held it at 3200 K for 4.5 ps, cooled it to 1400 K in 9 ps and then to 100 K, and relaxed it. r²SCAN at 500 eV (PAW, Γ point, dipole correction) then relaxed it for up to 12 steps, towards 0.12 eV/Å. Atoms tagged 0 stayed where the potentials put them, and those tagged 2 moved as one body. The undoped stacks' and crystalline oxides' values were calculated beforehand in the DFT code, with the same PAW files. A threshold shift is the vacuum step of a blank, which is the same stack with a layer of HfO₂, less this stack's.", "check_against_measurements": "This method missed its check: for six elements, differences between mean shifts were 0.32 V off, where 0.25 was allowed and predicting no change gives 0.44. That supports a large change's direction, and not its size. The other quantities are unchecked. Measured with Al alone, in other stacks: +40 mV for each 10¹⁴/cm² (Suarez-Segovia et al., IEEE Electron Device Letters), and +0.12 V for 0.56 nm of its oxide (Zheng et al., IEEE Transactions on Electron Devices, 2022). Measured with Sr alone, in other stacks: the most negative of five caps of unknown dose (Kirsch et al., Applied Physics Letters, 2008), whose shifts were 0.25 to 0.6 V in size (Sivasubramani et al., VLSI Symposium 2007).", "limits": "There is no silicon channel, gate metal or fixed charge, and the layer was put at the interface by hand. The potentials have no explicit long-range electrostatics. PET-MAD's energies favour large dipoles more than r²SCAN's do, so it probably exaggerates differences between layers. The slab's free faces can set its gap. The melt's height is fixed by an assumed volume for each oxide, which the added thickness mostly repeats.", "note": "This is one small glass. Its step scatters from glass to glass by 0.6 to 1.2 V, depending on the layer, so only the mean of many is a prediction. A state's shares are as the DFT code divides it among the atoms, and another division would give other shares.", "zero_of_the_shifts": "The blank only adds HfO₂ to HfO₂, which should shift nothing, yet its vacuum step lies 0.26 ± 0.05 V from that of the stack with no layer, for an unknown cause. So the zero of these shifts is unsure by about that much, and those from the blank were mostly more negative than the measured ones. This layer's mean shift is negative from the blank and positive from the stack with no layer, so the calculation doesn't show which way it moves a threshold.", "threshold_shift_of_all_cells_V": {"mean": -0.218, "standard_error": 0.081, "cells": 128, "mean_from_the_stack_with_no_layer": 0.046}, "r2SCAN": {"vacuum_step_hafnia_less_silica_eV": -1.79, "slab_gap_eV": 3.737, "highest_filled_state_shares": {"Si": 0.03, "O": 0.95, "Hf": 0.0, "Al": 0.0, "Sr": 0.02}, "lowest_empty_state_shares": {"Si": 0.0, "O": 0.42, "Hf": 0.57, "Al": 0.01, "Sr": 0.0}, "threshold_shift_V": -0.122, "largest_force_left_eV_per_angstrom": 0.115, "dopants": {"Al": {"effective_coordination_number": 3.98, "oxygen_bond_angstrom": 1.781, "share_of_its_oxygens_on_Si": 0.39, "share_of_its_oxygens_on_Hf": 0.5}, "Sr": {"effective_coordination_number": 4.87, "oxygen_bond_angstrom": 2.553, "share_of_its_oxygens_on_Si": 0.54, "share_of_its_oxygens_on_Hf": 0.46}}, "Si_O_Si_bridges": 42, "oxygens_on_one_Si": 12, "O_O_bonds": 0}, "structure_from_the_learned_potentials": {"cell_angstrom": [10.5, 10.5, 29.0], "elements": "Si Si O O O O Si Si O Si Si Si O O Si O O O O O Si Si Si O Si Si O O Si Si O Si O O O O O Si Si O O O O O O O O O O O Si O Si O O O Si O O O Si O O O O O O O O Si Si O O O O O O O O Hf Hf O Hf Hf O O Hf O O Hf Hf O O O Hf O O O O O O O Hf O O Hf Hf Hf Hf O O Hf Hf O O O Hf Hf O O O O O O Hf O O Hf Hf O O O O Hf O O Hf O O O Hf O Hf O Al Sr Al Al O Sr Al O O O Al O O O O O O Al O", "tags": "0101000101110111110101010110000011101111000110111011010110100001100110101222221122222221122112121212111111122221122122211121221212122111112211111111111111111111111", "positions_angstrom": [[0.085, 1.847, 6.442], [1.052, 8.143, 9.447], [5.733, 1.923, 9.104], [1.524, 3.084, 11.734], [9.48, 2.924, 5.81], [9.494, 8.159, 6.382], [8.336, 3.964, 6.437], [0.289, 8.906, 12.214], [6.788, 7.422, 6.152], [3.118, 3.229, 11.516], [6.958, 1.802, 10.238], [4.337, 0.641, 12.991], [6.843, 3.628, 5.863], [1.803, 6.071, 14.337], [4.533, 8.263, 11.506], [3.568, 4.567, 12.331], [5.057, 7.178, 16.819], [9.692, 10.137, 12.096], [8.656, 5.58, 6.333], [10.037, 7.469, 12.319], [0.212, 9.227, 6.733], [10.426, 3.394, 11.75], [4.4, 2.756, 8.709], [9.69, 2.366, 12.74], [8.275, 7.118, 6.814], [8.817, 7.313, 9.822], [1.207, 8.92, 10.863], [4.267, 8.167, 5.37], [3.259, 9.254, 6.121], [3.869, 7.798, 8.489], [1.657, 8.867, 6.009], [5.261, 3.991, 6.124], [3.071, 4.067, 18.119], [5.851, 7.377, 11.943], [7.894, 6.302, 13.249], [4.216, 2.88, 5.499], [4.585, 9.804, 12.062], [6.215, 0.818, 15.376], [5.496, 6.458, 15.443], [3.546, 3.343, 9.957], [1.594, 2.156, 5.893], [10.28, 0.24, 6.246], [2.362, 7.375, 8.917], [4.61, 8.152, 9.888], [3.186, 0.399, 14.049], [8.092, 7.309, 8.434], [8.343, 1.553, 9.404], [3.976, 1.967, 12.096], [6.906, 3.066, 11.172], [3.715, 9.208, 7.691], [6.891, 7.61, 13.152], [8.388, 8.758, 10.394], [5.203, 6.975, 6.049], [8.373, 6.107, 10.795], [8.313, 3.641, 8.018], [7.815, 0.458, 15.257], [8.16, 9.802, 11.599], [0.012, 2.103, 8.043], [10.398, 7.034, 9.604], [4.516, 6.73, 7.489], [3.172, 1.799, 6.17], [5.078, 5.465, 5.424], [3.427, 1.845, 7.781], [10.101, 4.857, 12.426], [9.952, 3.467, 10.209], [3.462, 0.288, 5.613], [4.916, 3.97, 7.736], [5.833, 2.111, 16.423], [7.08, 0.424, 11.193], [9.313, 2.744, 8.911], [9.165, 6.132, 12.215], [0.502, 9.185, 8.351], [3.25, 7.833, 18.345], [4.351, 4.272, 21.817], [1.874, 2.517, 23.575], [4.683, 6.022, 23.628], [9.933, 2.515, 23.629], [1.874, 6.02, 23.575], [5.776, 2.274, 19.406], [9.57, 6.095, 18.035], [3.24, 9.519, 22.102], [7.123, 9.521, 23.573], [5.828, 7.768, 23.203], [0.576, 4.264, 23.204], [4.35, 0.77, 21.818], [1.823, 7.77, 21.616], [0.576, 7.766, 23.203], [2.39, 3.194, 15.565], [5.415, 10.057, 15.979], [0.579, 0.765, 23.204], [8.491, 9.518, 22.101], [8.141, 9.481, 20.026], [8.404, 0.945, 18.005], [9.603, 0.767, 21.817], [4.33, 2.49, 18.098], [7.073, 7.766, 21.616], [3.465, 0.633, 17.882], [1.874, 9.517, 23.575], [0.626, 9.558, 18.98], [7.125, 6.021, 23.576], [8.087, 4.115, 17.728], [2.948, 9.647, 20.087], [6.886, 4.314, 19.454], [5.72, 6.172, 19.471], [8.24, 5.877, 19.863], [1.709, 8.004, 19.583], [1.632, 4.14, 19.55], [3.239, 6.022, 22.102], [5.826, 0.768, 23.204], [4.682, 9.518, 23.628], [7.121, 2.517, 23.573], [4.25, 9.32, 17.366], [9.641, 2.571, 18.28], [9.934, 6.016, 23.626], [1.823, 4.269, 21.618], [0.6, 0.688, 15.114], [8.49, 2.515, 22.103], [8.49, 6.016, 22.101], [4.68, 2.522, 23.63], [5.844, 9.481, 18.771], [3.039, 2.443, 19.907], [0.362, 6.53, 19.413], [9.601, 4.264, 21.818], [8.233, 2.625, 19.946], [3.24, 2.521, 22.101], [7.073, 0.768, 21.617], [2.403, 8.861, 15.936], [5.825, 4.27, 23.205], [9.092, 1.876, 14.556], [7.07, 4.27, 21.619], [0.19, 4.346, 18.137], [1.823, 0.771, 21.617], [9.601, 7.767, 21.814], [7.001, 7.818, 19.437], [6.536, 5.272, 15.574], [2.898, 5.89, 19.967], [7.124, 0.674, 19.472], [2.57, 6.009, 16.719], [4.352, 7.77, 21.815], [9.933, 9.516, 23.628], [1.774, 0.74, 19.438], [0.042, 7.182, 16.599], [4.05, 5.915, 18.249], [8.172, 7.605, 17.884], [1.128, 2.108, 16.051], [9.559, 9.531, 17.013], [1.868, 10.022, 14.661], [2.666, 4.87, 15.412], [3.307, 7.475, 12.187], [6.154, 3.989, 13.062], [1.621, 7.233, 15.821], [5.522, 4.265, 17.777], [5.662, 1.143, 13.853], [0.45, 2.441, 19.879], [3.128, 6.075, 13.129], [9.978, 2.787, 16.079], [6.052, 7.647, 14.516], [0.929, 1.492, 17.687], [4.242, 5.674, 14.609], [7.592, 9.022, 12.922], [1.106, 8.963, 13.564], [6.846, 3.747, 16.378], [7.625, 3.117, 14.856]]}, "structure_after_r2SCAN": {"cell_angstrom": [10.5, 10.5, 29.0], "elements": "Si Si O O O O Si Si O Si Si Si O O Si O O O O O Si Si Si O Si Si O O Si Si O Si O O O O O Si Si O O O O O O O O O O O Si O Si O O O Si O O O Si O O O O O O O O Si Si O O O O O O O O Hf Hf O Hf Hf O O Hf O O Hf Hf O O O Hf O O O O O O O Hf O O Hf Hf Hf Hf O O Hf Hf O O O Hf Hf O O O O O O Hf O O Hf Hf O O O O Hf O O Hf O O O Hf O Hf O Al Sr Al Al O Sr Al O O O Al O O O O O O Al O", "tags": "0101000101110111110101010110000011101111000110111011010110100001100110101222221122222221122112121212111111122221122122211121221212122111112211111111111111111111111", "positions_angstrom": [[0.085, 1.847, 6.442], [1.042, 8.127, 9.434], [5.733, 1.923, 9.104], [1.525, 3.04, 11.726], [9.48, 2.924, 5.81], [9.494, 8.159, 6.382], [8.336, 3.964, 6.437], [0.29, 8.839, 12.222], [6.788, 7.422, 6.152], [3.121, 3.155, 11.527], [6.957, 1.765, 10.234], [4.34, 0.562, 13.009], [6.843, 3.628, 5.863], [1.847, 5.971, 14.362], [4.544, 8.197, 11.512], [3.593, 4.464, 12.379], [5.103, 7.08, 16.832], [9.688, 10.067, 12.125], [8.656, 5.58, 6.333], [10.047, 7.4, 12.332], [0.212, 9.227, 6.733], [10.428, 3.339, 11.755], [4.4, 2.756, 8.709], [9.729, 2.29, 12.756], [8.275, 7.118, 6.814], [8.822, 7.262, 9.818], [1.2, 8.87, 10.871], [4.267, 8.167, 5.37], [3.259, 9.254, 6.121], [3.869, 7.798, 8.489], [1.657, 8.867, 6.009], [5.261, 3.991, 6.124], [3.124, 3.967, 18.134], [5.876, 7.324, 11.927], [7.906, 6.253, 13.25], [4.216, 2.88, 5.499], [4.6, 9.733, 12.086], [6.238, 0.739, 15.374], [5.537, 6.369, 15.45], [3.56, 3.314, 9.979], [1.594, 2.156, 5.893], [10.28, 0.24, 6.246], [2.362, 7.375, 8.917], [4.604, 8.129, 9.895], [3.216, 0.308, 14.098], [8.092, 7.309, 8.434], [8.347, 1.548, 9.401], [3.939, 1.86, 12.098], [6.911, 3.009, 11.2], [3.715, 9.208, 7.691], [6.898, 7.554, 13.144], [8.39, 8.686, 10.432], [5.203, 6.975, 6.049], [8.398, 6.041, 10.785], [8.313, 3.641, 8.018], [7.838, 0.393, 15.259], [8.159, 9.75, 11.613], [0.012, 2.103, 8.043], [10.403, 6.999, 9.586], [4.516, 6.73, 7.489], [3.172, 1.799, 6.17], [5.078, 5.465, 5.424], [3.427, 1.845, 7.781], [10.096, 4.791, 12.45], [9.942, 3.449, 10.222], [3.462, 0.288, 5.613], [4.916, 3.97, 7.736], [5.872, 2.028, 16.427], [7.101, 0.376, 11.177], [9.313, 2.744, 8.911], [9.17, 6.069, 12.213], [0.502, 9.185, 8.351], [3.328, 7.74, 18.382], [4.392, 4.168, 21.842], [1.915, 2.412, 23.6], [4.724, 5.917, 23.654], [9.974, 2.41, 23.654], [1.916, 5.915, 23.6], [5.842, 2.16, 19.41], [9.63, 6.003, 18.06], [3.282, 9.414, 22.127], [7.164, 9.416, 23.598], [5.869, 7.663, 23.228], [0.618, 4.16, 23.229], [4.392, 0.665, 21.843], [1.864, 7.665, 21.641], [0.617, 7.661, 23.228], [2.423, 3.099, 15.558], [5.443, 9.977, 15.976], [0.62, 0.66, 23.23], [8.532, 9.413, 22.127], [8.188, 9.373, 20.056], [8.48, 0.823, 18.032], [9.644, 0.662, 21.842], [4.387, 2.388, 18.119], [7.114, 7.661, 21.641], [3.524, 0.532, 17.908], [1.915, 9.412, 23.6], [0.709, 9.466, 18.956], [7.166, 5.916, 23.601], [8.133, 3.988, 17.75], [3.006, 9.553, 20.113], [6.945, 4.212, 19.473], [5.775, 6.073, 19.492], [8.296, 5.772, 19.886], [1.777, 7.916, 19.6], [1.696, 4.022, 19.573], [3.281, 5.917, 22.127], [5.867, 0.663, 23.229], [4.724, 9.413, 23.654], [7.162, 2.412, 23.599], [4.311, 9.232, 17.386], [9.7, 2.467, 18.306], [9.975, 5.911, 23.652], [1.864, 4.164, 21.644], [0.622, 0.576, 15.151], [8.531, 2.41, 22.128], [8.532, 5.912, 22.126], [4.722, 2.417, 23.655], [5.918, 9.386, 18.773], [3.103, 2.34, 19.93], [0.398, 6.483, 19.428], [9.642, 4.159, 21.843], [8.292, 2.519, 19.973], [3.282, 2.416, 22.127], [7.114, 0.663, 21.642], [2.439, 8.752, 15.949], [5.867, 4.165, 23.23], [9.132, 1.805, 14.571], [7.112, 4.165, 21.644], [0.236, 4.257, 18.203], [1.864, 0.666, 21.642], [9.643, 7.662, 21.84], [7.056, 7.719, 19.454], [6.583, 5.194, 15.604], [2.935, 5.79, 19.986], [7.191, 0.566, 19.49], [2.615, 5.92, 16.744], [4.393, 7.665, 21.84], [9.974, 9.411, 23.654], [1.831, 0.639, 19.448], [0.09, 7.064, 16.608], [4.102, 5.82, 18.273], [8.227, 7.508, 17.908], [1.171, 2.009, 16.06], [9.598, 9.414, 16.963], [1.898, 9.919, 14.684], [2.708, 4.774, 15.439], [3.344, 7.383, 12.209], [6.148, 3.87, 13.104], [1.664, 7.128, 15.83], [5.579, 4.164, 17.804], [5.667, 1.088, 13.859], [0.504, 2.323, 19.911], [3.161, 5.982, 13.147], [10.023, 2.688, 16.109], [6.059, 7.559, 14.511], [1.014, 1.435, 17.707], [4.282, 5.576, 14.636], [7.582, 8.982, 12.948], [1.122, 8.897, 13.565], [6.89, 3.666, 16.399], [7.674, 3.043, 14.882]]}, "run_times": ["melt and quench of 2 cells with the learned potential PET-MAD, 64 runs (163 atoms): 3,071 to 5,896 s each on 4 vCPUs (AMD EPYC, Intel Xeon).", "r²SCAN relaxation, 128 runs (163 atoms): 116 to 960 s each on 16 vCPUs (AMD EPYC, Intel Xeon).", "HSE06 single point, 4 runs (163 atoms): 497 to 855 s each on 16 vCPUs (AMD EPYC, Intel Xeon)."]}